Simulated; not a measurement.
{"formula": "Rb2Na3IO6", "space_group": "C2/m", "property": "Bader charges", "method": {"name": "r²SCAN, with Bader's analysis of the density", "program": "our DFT code", "known_error": "In our tests on over 100 crystals, our DFT code's and VASP's mean charges of an element differed by 0.01 e in the median, and by about 0.3 e at most, in perchlorates, where our DFT code's match a calculation with all the electrons."}, "notes": ["A Bader charge is not an oxidation state: in a salt it's usually smaller, and in an alloy it also counts how the atoms share the space.", "Our own script averages the atoms' charges, and gives any maximum of the density on a bond between two like atoms of a non-metal or metalloid to those atoms.", "The values leave out spin–orbit coupling.", "The remaining notes are on the crystal's structure and ground state.", "The gap in r²SCAN is typically 20 to 30% too narrow, by our tests."], "structure": {"cell": {"a": 5.898, "b": 10.396, "c": 6.608, "beta": 116.86}, "sites": [["Rb", "4g", 0, 0.3219, 0], ["Na", "2a", 0, 0, 0], ["Na", "4h", 0, 0.1654, 0.5], ["I", "2d", 0, 0.5, 0.5], ["O", "4i", 0.3087, 0, 0.664], ["O", "8j", 0.2209, 0.3701, 0.6966]], "relaxed_in": "r²SCAN", "starting_structure": "a calculated one, made by putting other elements into a structure from the Materials Project or the Crystallography Open Database and relaxing it with the learned potential PET-OMat"}, "values": {"mean_charges_e": {"Rb": 0.83, "Na": 0.88, "I": 3.54, "O": -1.3}, "mean_basin_volumes_Å3": {"Rb": 23.3, "Na": 9.0, "I": 8.8, "O": 16.4}}, "ground_state": {"method": "r²SCAN", "program": "our DFT code", "energy_above_hull_meV_per_atom": 22, "magnetic_order": "none"}, "run_times": {"this_property": ["Our DFT code, r²SCAN single point with Bader charges (12 atoms, 240 k-points): 29 s on 4 vCPUs (Intel Xeon)."]}}